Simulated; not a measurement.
{"formula": "Lu2Ti4O11", "space_group": "C2/c", "property": "electronic permittivity and Born charges", "method": {"name": "HSE06 perturbation theory, with the ions held, on the structure from r²SCAN", "program": "dft", "known_error": "In our tests of HSE06 on 19 crystals without moments, the electronic permittivity was typically 2% from the measured one, and at worst 35% too low."}, "notes": ["The indices and the reflectance, at normal incidence, hold well below the gap and above the vibrations, and the polarisability is by Clausius and Mossotti's relation. A single permittivity is a mean over directions, and the single index and the reflectance follow from the mean electronic permittivity. The principal indices are listed lowest first, and the birefringence is their spread.", "Tensors have x along a and y in the plane of a and b, and a Born tensor is that of the atom at its site's listed position, with a row for each direction of the field. An element's sites are numbered in the structure's order.", "The structure's stability wasn't tested in HSE06.", "The remaining notes are on the crystal's structure and ground state.", "In a wide-gap oxide of Ti, V, Nb, Ta, Mo or W, the gap in r²SCAN is typically 0 to 15% below the measured edge of absorption, by our tests."], "values": {"electronic_permittivity": 4.59, "refractive_index": 2.14, "principal_refractive_indices": [2.025, 2.191, 2.203], "birefringence": 0.178, "reflectance_below_the_gap": 0.132, "electronic_polarisability_Å3_per_formula_unit": 25.6, "electronic_permittivity_tensor": [[4.36, 0, -0.36], [0, 4.8, 0], [-0.36, 0, 4.6]], "born_charges_e": [{"site": "Lu", "mean": 4.26, "tensor": [[4.49, 0.54, 0.05], [-0.02, 3.98, 0.43], [0.28, -0.1, 4.3]]}, {"site": "Ti1", "mean": 5.35, "tensor": [[4.72, 0.15, -0.88], [-0.06, 5.92, 0.43], [-1.42, 0.51, 5.43]]}, {"site": "Ti2", "mean": 4.75, "tensor": [[4.11, 0.29, -0.72], [0.05, 5.48, 0.57], [-0.43, -0.14, 4.68]]}, {"site": "O1", "mean": -2.66, "tensor": [[-1.46, 0, -0.02], [0, -3.08, 0], [-0.07, 0, -3.45]]}, {"site": "O2", "mean": -2.66, "tensor": [[-2.25, 0.3, 0], [0.5, -3.08, 1.22], [-0.13, 1.41, -2.64]]}, {"site": "O3", "mean": -2.63, "tensor": [[-2.63, 0.89, 0.74], [0.98, -2.19, 0.44], [0.9, 0.38, -3.07]]}, {"site": "O4", "mean": -2.63, "tensor": [[-1.59, 0.91, 0.21], [1.02, -3.09, -0.32], [0.25, -0.13, -3.2]]}, {"site": "O5", "mean": -2.63, "tensor": [[-2.97, 0.01, 0.07], [0, -3.36, -0.69], [0.09, -0.85, -1.55]]}, {"site": "O6", "mean": -2.49, "tensor": [[-3.14, -1.07, 0.53], [-0.97, -2.11, -0.4], [0.49, -0.31, -2.22]]}]}, "structure": {"cell": {"a": 13.235, "b": 4.991, "c": 12.79, "beta": 111.08}, "sites": [["Lu", "8f", 0.1883, -0.0021, 0.1156], ["Ti", "8f", 0.0319, 0.4815, 0.4031], ["Ti", "8f", 0.1118, 0.0161, 0.8236], ["O", "4e", 0, 0.6819, 0.25], ["O", "8f", 0.0427, 0.1607, 0.1681], ["O", "8f", 0.0763, 0.3504, 0.5551], ["O", "8f", 0.1275, 0.2024, 0.9545], ["O", "8f", 0.1641, 0.3103, 0.39], ["O", "8f", 0.2202, 0.1539, 0.7885]], "relaxed_in": "r²SCAN", "starting_structure": "a guess, made by putting other elements into another crystal's structure, and relaxing or resizing it with learned potentials"}, "ground_state": {"method": "r²SCAN", "program": "dft", "energy_above_hull_meV_per_atom": 5, "magnetic_order": "none"}, "run_times": {"this_property": ["HSE06 single point (34 atoms, 9 k-points): 22 s on 16 vCPUs (AMD EPYC).", "HSE06 DFPT permittivity and Born charges with their ground state (34 atoms, 9 k-points, further k-points of its own for the field's response): 2.6 min on 16 vCPUs (AMD EPYC).", "Together these used 48 vCPU-minutes."]}}